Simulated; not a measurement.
{"formula": "Sr2OTe", "space_group": "P4/nmm", "property": "electronic permittivity and Born charges", "method": {"name": "HSE06 perturbation theory, with the ions held, on the structure from r²SCAN+rVV10", "program": "dft", "known_error": "In our tests of HSE06 on 19 crystals without moments, the electronic permittivity was typically 2% from the measured one, and at worst 35% too low."}, "notes": ["The indices and the reflectance, at normal incidence, hold well below the gap and above the vibrations, and the polarisability is by Clausius and Mossotti's relation. A single permittivity is a mean over directions, and the single index and the reflectance follow from the mean electronic permittivity. The principal indices are listed lowest first, and the birefringence is their spread.", "Tensors have x along a and y in the plane of a and b, and a Born tensor is that of the atom at its site's listed position, with a row for each direction of the field. An element's sites are numbered in the structure's order.", "The structure's stability wasn't tested in HSE06.", "The values leave out spin–orbit coupling.", "The remaining notes are on the crystal's structure and ground state.", "The gap in r²SCAN+rVV10 is typically 20 to 30% too narrow, by our tests.", "With spin–orbit coupling a gap in r²SCAN+rVV10 is usually too narrow, so it needn't be nearer the real one than the gap without."], "structure": {"origin_choice": 2, "cell": {"a": 4.76, "c": 9.461}, "sites": [["Sr", "2a", 0.75, 0.25, 0], ["Sr", "2c", 0.25, 0.25, 0.3312], ["O", "2c", 0.25, 0.25, 0.0826], ["Te", "2c", 0.25, 0.25, 0.6928]], "relaxed_in": "r²SCAN+rVV10", "starting_structure": "a calculated one, made by putting other elements into a structure from the Materials Project or the Crystallography Open Database and relaxing it with the learned potential PET-OMat"}, "values": {"electronic_permittivity": 4.69, "refractive_index": 2.17, "principal_refractive_indices": [2.108, 2.194, 2.194], "birefringence": 0.085, "reflectance_below_the_gap": 0.136, "electronic_polarisability_Å3_per_formula_unit": 14.1, "electronic_permittivity_tensor": [[4.81, 0, 0], [0, 4.81, 0], [0, 0, 4.45]], "born_charges_e": [{"site": "Sr1", "mean": 2.67, "tensor": [[2.67, 0, 0], [0, 2.67, 0], [0, 0, 2.66]]}, {"site": "Sr2", "mean": 2.34, "tensor": [[2.38, 0, 0], [0, 2.38, 0], [0, 0, 2.25]]}, {"site": "O", "mean": -2.79, "tensor": [[-2.66, 0, 0], [0, -2.66, 0], [0, 0, -3.05]]}, {"site": "Te", "mean": -2.21, "tensor": [[-2.39, 0, 0], [0, -2.39, 0], [0, 0, -1.86]]}]}, "ground_state": {"method": "r²SCAN+rVV10", "program": "dft", "energy_above_hull_meV_per_atom": 1, "magnetic_order": "none"}, "run_times": {"this_property": ["HSE06 single point (8 atoms, 18 k-points): 6 s on 16 vCPUs (AMD EPYC).", "HSE06 DFPT permittivity and Born charges with their ground state (8 atoms, 18 k-points, further k-points of its own for the field's response): 62 s on 16 vCPUs (AMD EPYC).", "Together these used 18 vCPU-minutes."]}}